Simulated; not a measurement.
{"formula": "RbBa2PtO4", "space_group": "I4/mmm", "property": "orbital make-up of the electronic states", "method": {"name": "r²SCAN, with Löwdin's projections of the states", "program": "our DFT code", "known_error": "In our tests on 61 crystals, our DFT code and VASP agreed within 0.05 eV on a centre and 1 point on a share nine times in ten, but another choice of orbitals often changes a share by 10 to 60% of itself, and typically moves a centre by 0.1 eV, or by 0.3 for an early metal's d and 0.7 for a metal's p."}, "notes": ["Our DFT code projects the states on free atoms' orbitals, made orthogonal by Löwdin's method, and our own script averages over energy, so counts and shares are approximate.", "A shell's centre is the mean energy of the middle 80% of its filled states, over all its element's atoms, and its marks are the means around their 10% and 90% points. Its count includes its share of the bonds, so a formally empty shell has one too.", "What a shell has below the lowest energy that is counted, as in the 2s bands of N, O and F, is left out, so its count can be short.", "Energies are from the valence-band top, and states are counted down to −12 eV, or −17 for Rb 4p and Ba 5p. A shell may have gaps between its marks, so its centre is a mean and needn't be a level. Weight in a distant band can pull a mark far out, and the centre too.", "The shares of the highest filled and the lowest empty state are means over any states that are degenerate with them. Those within 0.3 eV can differ, since a flatter band nearby can outweigh that state.", "The rest of the states lies in shells that aren't named, such as most elements' outer s, or in no orbital, as between the atoms. Most metals' empty p shells aren't projected on, so their neighbours' counts and shares take in part of that weight.", "The empty d shell of Ba is projected on for the shares, and not for the counts.", "The d shell of Ba is wide enough to take in part of the neighbours' states, so its weight in the filled states can be too high.", "These states are calculated without spin–orbit coupling, which would split Ba 5p, Pt 5d and Rb 4p.", "The remaining notes are on the crystal's structure and ground state.", "The magnetic orders were compared without spin–orbit coupling, which is strong on Pt, and can change which is lowest.", "r²SCAN can choose the wrong magnetic order, or give one to a crystal that really has none."], "caution": "The crystal's structure or ground state is in some doubt; see the notes after the results.", "values": {"filled_shells": {"Rb 4p": {"electrons_per_atom": 5.9, "centre_eV": -10.6, "lower_mark_eV": -10.8, "upper_mark_eV": -9.8}, "Ba 5p": {"electrons_per_atom": 5.9, "centre_eV": -12.36, "lower_mark_eV": -12.8, "upper_mark_eV": -11.8}, "Pt 5d": {"electrons_per_atom": 7.9, "centre_eV": -3.22, "lower_mark_eV": -5.6, "upper_mark_eV": -0.2}, "O 2p": {"electrons_per_atom": 5.1, "centre_eV": -2.68, "lower_mark_eV": -5.2, "upper_mark_eV": -0.7}}, "shares_within_0.3_eV_of_the_valence_band_top_percent": {"O 2p": 53, "Pt 5d": 41, "Ba 5d": 3, "the rest": 3}, "shares_within_0.3_eV_of_the_conduction_band_bottom_percent": {"Pt 5d": 49, "O 2p": 41, "Ba 5d": 6, "the rest": 4}, "shares_of_the_highest_filled_state_percent": {"O 2p": 54, "Pt 5d": 41, "Ba 5d": 2, "the rest": 3}, "shares_of_the_lowest_empty_state_percent": {"Pt 5d": 48, "O 2p": 39, "Ba 5d": 5, "the rest": 8}}, "structure": {"cell": {"a": 6.409, "c": 7.131}, "sites": [["Rb", "2a", 0, 0, 0], ["Ba", "4d", 0, 0.5, 0.25], ["Pt", "2b", 0, 0, 0.5], ["O", "8h", 0.2826, 0.2826, 0]], "relaxed_in": "r²SCAN", "starting_structure": "a calculated one from the Alexandria database"}, "ground_state": {"method": "r²SCAN", "program": "our DFT code", "energy_above_hull_meV_per_atom": 41, "magnetic_order": "antiferromagnetic"}, "notes_on_the_results": {"notes": ["The highest energy at which Rb 4p holds most of the states is −10.41 eV, and the next band begins 4.55 eV above that. The highest energy at which Ba 5p holds most of the states is −11.71 eV, and the next band begins 0.90 eV above that.", "The remaining notes are on the crystal's structure and ground state.", "Without a U, the gap in r²SCAN of a compound with moments on an open d shell can be several times too narrow.", "Spin–orbit coupling takes the ground state's largest spin moment from 0.41 to 0.25 μB."]}, "run_times": {"this_property": ["Our DFT code, r²SCAN single point with density of states, 2 runs (16 atoms, 100 k-points, 648-point k-mesh for the density of states, spin-polarised): 25 to 34 s each on 16 vCPUs (Intel Xeon).", "Of these, the runs added for the analysis of the shells (methods run: r²SCAN) used 9.1 vCPU-minutes.", "Of these, the runs added for the analysis of the band edges (methods run: r²SCAN) used 6.7 vCPU-minutes.", "A calculation may also rest on runs that weren't added for it."]}}